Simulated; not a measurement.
{"formula": "AgInW2O8", "space_group": "P2/c", "property": "point defect", "of": {"defect": "interstitial H"}, "method": {"name": "HSE06 supercell at one k-point, with the atoms held where r²SCAN left them after a search in PBEsol, and corrected for its size", "program": "VASP 6.6.1, with our DFT code for the band gap and the permittivities, and pydefect 0.10.1 for the correction"}, "notes": ["Charges from +1 to −1 were calculated, in a supercell of 96 atoms whose images lie 11.6 Å apart. There, at one mean-value k-point, away from Γ, VASP relaxed twelve defect structures with PBEsol, and then, with r²SCAN, the best at each charge that the defect held. A relaxation stops, often at its first step in the second functional, once it is predicted to gain under 4 meV more in the first or 8 meV in the second, and that gain is counted. One that runs out of steps may have up to 50 meV left. The size correction (after Kumagai and Oba) uses a static permittivity of 11.0 to 17.4 by axis.", "Only its likeliest places were calculated, so a lower one may have been missed. Only the nearest neighbours are listed, so longer bonds may be left out.", "In such a compound of W, HSE06's gap may be too wide as well as too narrow, and the levels' depths err with it.", "The remaining notes are on the crystal's structure and ground state.", "r²SCAN puts Cu's and Ag's filled d levels too high, so such a compound's gap is typically 0.8 to 1.5 eV too narrow, and can close."], "caution": "Some of these results are doubtful; see the notes after them.", "values": {"host_band_gap_eV": 3.52, "stable_charges": [1, 0], "transition_levels": [{"charges": "+1/0", "above_valence_band_eV": 2.69, "below_conduction_band_eV": 0.83}]}, "structure": {"cell": {"a": 10.271, "b": 5.84, "c": 5.039, "beta": 90.84}, "sites": [["Ag", "2e", 0, 0.186, 0.25], ["In", "2f", 0.5, 0.1858, 0.25], ["W", "4g", 0.2597, 0.3223, 0.7549], ["O", "4g", 0.1476, 0.1319, 0.6197], ["O", "4g", 0.1714, 0.4051, 0.0622], ["O", "4g", 0.369, 0.3961, 0.4514], ["O", "4g", 0.3847, 0.1234, 0.8963]], "relaxed_in": "r²SCAN", "starting_structure": "a calculated one from the Materials Project"}, "ground_state": {"method": "r²SCAN", "program": "our DFT code", "energy_above_hull_meV_per_atom": 0, "magnetic_order": "none"}, "notes_on_the_results": {"notes": ["VASP then ran HSE06 on four of the defect's structures and on the perfect cell, with the atoms held. Those are the states that were stable in r²SCAN or might become so, and the hybrid hasn't tested any other charge. The valence-band top is the perfect cell's highest level, moved by r²SCAN's step from its k-point to the true top, and the gap of 3.5 eV is HSE06's by our DFT code. These values leave out spin–orbit coupling, which narrows the ground state's gap by 0.08 eV.", "As the Fermi level rises through the gap, the defect's charge goes from +1 to 0. (+1/0) lies 2.69 eV above the valence-band top and 0.83 eV below the conduction-band bottom. No negative state was found to be stable in the gap (though the crossing (0/−1) lies only 0.23 eV inside the conduction band).", "Counting from the valence-band top, the study from r²SCAN's energies, in the same gap, has (+1/0) at 2.80 eV; (0/−1) unsettled at 3.51 eV. That study's energy at a charge of 0 isn't plain r²SCAN's, whose self-interaction tends to spread a carrier. The trapped electron's energy is taken from its orbital, as calculated in the same structure without that carrier.", "At a charge of +1, it has 1 O at 1.04 Å. At a charge of 0, with one unpaired electron and 75% of the atoms' spin on one W, it has 1 O at 0.97 Å.", "With self-interaction taken out, the study in r²SCAN traps an electron 0.72 eV from the conduction-band bottom, at a charge of 0. Methods can differ by half an eV or more on such a carrier, even on one structure.", "Another form of this crystal is 3 meV per atom lower, so this one may be unstable to a distortion that this supercell can't hold."], "on_the_method": {"known_error": "This sort of defect wasn't checked systematically, but donors' levels deeper than 0.1 eV were 0.3 eV from measured ones on average, and anion vacancies' 0.5 eV."}}, "run_times": {"this_property": ["Our DFT code, r²SCAN single point (24 atoms, 36 k-points): 15 s on 4 vCPUs (AMD EPYC).", "Our DFT code, HSE06 single point with band energies (24 atoms, 36 k-points, bands at 6 k-points): 3.8 min on 16 vCPUs (AMD EPYC).", "Our DFT code, r²SCAN single point with band energies (24 atoms, 64 k-points, bands at 4 k-points): 21 s on 4 vCPUs (AMD EPYC).", "Our DFT code, r²SCAN DFPT Γ-point phonons, permittivity and Born charges with their ground state (24 atoms, 48 k-points, further k-points of its own for the field's response): 87 s on 16 vCPUs (AMD EPYC).", "pydefect, finite-size charge corrections, 22 runs: 2 to 4 s each on 4 vCPUs, summing to 59 s.", "Its runs, timed or not, include those on the perfect crystal, and the semilocal search for the defect's structures."]}}